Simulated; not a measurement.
{"formula": "YAlO3", "space_group": "P6_3/mmc", "property": "the band gap in LAK, TASK, mTASK or HLE17, semilocal stand-ins for a hybrid", "method": {"name": "a meta-GGA made for gaps, starting from the crystal as relaxed in r²SCAN", "program": "VASP 6.6.1", "settings": {"functional": "HLE17"}, "run_in": "HLE17", "in_general": "Each meta-GGA is self-consistent on the ground state's structure and magnetic order, without spin–orbit coupling. In our tests against measured gaps, mean errors for s–p semiconductors and wide-gap insulators were: TASK +0.1 and −0.5 eV, mTASK +0.4 and +0.5, LAK −0.2 and −2.4, HLE17 −0.3 and −1.7, and r²SCAN −0.6 and −2.5. All were low for oxides with empty d shells, and TASK averaged −0.7 in oxides and fluorides. VASP gives the levels, and our own scripts find the band edges. Any check in GPAW calls Libxc through a wrapper of our own for LAK and HLE17, and makes some of its PAW files afresh.", "caveats": ["HLE17's authors scaled its exchange and correlation empirically, partly to match semiconductors' measured band gaps, and this crystal may have been among those used.", "This hexagonal YAlO₃ follows an early report. A later study finds that compound to hold carbonate."]}, "values": {"band_gap_in_HLE17_in_eV": 4.87, "excess_of_the_least_direct_gap_over_the_band_gap_in_HLE17_in_eV": 0.32}, "structure": {"cell": {"a": 3.456, "c": 11.365}, "sites": [["Y", "2a", 0, 0, 0], ["Al", "2c", "1/3", "2/3", 0.25], ["O", "2b", 0, 0, 0.25], ["O", "4f", "1/3", "2/3", 0.0916]], "relaxed_in": "r²SCAN", "starting_structure": "a calculated one from the Materials Project"}, "notes_on_the_results": {"notes": ["Band gap in HLE17, by VASP, on the structure that r²SCAN gave: 4.87 eV, indirect, from K to Γ. The least direct gap is 5.19 eV, at Γ.", "Band gap in r²SCAN itself, by our DFT code in the ground state: 4.37 eV, indirect, from K to Γ."]}, "run_times": {"this_calculation": ["VASP, HLE17 ground state and band-edge search (10 atoms, 98 k-points): 86 s on 16 vCPUs (AMD EPYC)."]}}